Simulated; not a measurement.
{"formula": "BiCu3O2(SeO3)2I", "space_group": "Pmmn", "property": "lattice thermal conductivity", "of": {"temperature_K": 300}, "method": {"name": "the phonons' Boltzmann equation with three-phonon, four-phonon and isotope scattering but none by spins, and wave-like tunnelling between branches, on forces from r²SCAN+rVV10", "program": "The DFT code, phono3py 4.13 and FourPhonon 1.3, with our own scripts for the force constants", "known_error": "In our test of r²SCAN+rVV10 near 300 K on 14 crystals of layers or chains, and none of molecules, it was typically a factor of 1.4 from the measured value, and mostly too high. None of those was a metal or a magnet, or held hydrogen."}, "notes": ["The crystal is taken as perfectly ordered, and any mixing of its elements on one kind of site, as in a solid solution, would usually lower the conductivity, and greatly if their masses differ widely.", "The conductivity is a mean over directions, for the perfect lattice as it is at 0 K, whether or not that survives to this temperature.", "The force constants were fitted to the forces in 48 randomly displaced supercells, with Born charges found by perturbation theory with PBEsol+U, on the crystal as relaxed in that, with a U of 7 eV on Cu.", "Across weak bonds the value is the least sure: in three layered crystals, other random supercells moved it by 11 to 24%, and the ratio of the best direction to the worst by up to 37%.", "The forces are those of the ferromagnetic state that was calculated, at 0 K. Heat that the spins carry is left out, and so is their scattering of phonons. That scattering would lower the lattice's part, above all where the spins are disordered. In our test at 300 K, MnF₂, MnO and MnTe, and NiO and Fe₂O₃ with a U, came out at 0.7 to 1.4 times their measured conductivities, but Cr₂O₃ at 3.4 times.", "The strongest bonds set the cubic forces' share, which says little of a loosely held atom.", "The carriers' medians are weighted by the heat that each mode carries, and that of the free path needn't be the product of the other two. These medians follow whichever modes still carry the heat, so more scattering can raise them.", "The carriers' speed along a direction is only its part that way, and the figures that name no direction are of the mean.", "Branches are counted from the lowest at each wavevector.", "The phonons' mesh has 175 wavevectors, and a listed mode's share of the heat is that of all its equivalent wavevectors together. The modes nearest Γ also stand for the longer waves that the mesh misses, so their shares, and those of the lowest frequencies, depend on the mesh.", "Tunnelling between branches is in the conductivity, and is left out of the shares of the heat and of the medians.", "An element's sites are numbered in the order in which the structure lists them.", "The heat capacity and the diffusivity too are the vibrations' alone.", "Wavevectors q are in the reciprocal axes of the conventional cell.", "The vibrations are calculated without spin–orbit coupling, which can shift them with such heavy atoms.", "The remaining notes are on the crystal's structure and ground state.", "Without a U, the gap in r²SCAN+rVV10 of a compound with moments on an open d shell can be several times too narrow.", "r²SCAN+rVV10 can choose the wrong magnetic order, or give one to a crystal that really has none."], "caution": "The crystal's structure or ground state is in some doubt; see the notes after the results.", "values": {"conductivity_W_per_m_K": 2.0, "conductivity_by_axis_W_per_m_K": {"a": 2.3, "b": 2.6, "c": 1.1}, "isotopically_pure_conductivity_W_per_m_K": 2.0, "conductivity_in_100_nm_grains_W_per_m_K": 1.6, "conductivity_by_axis_within_one_100_nm_grain_W_per_m_K": {"a": 1.9, "b": 2.1, "c": 0.85}, "frequency_below_which_heat_is_carried_in_100_nm_grains_cm-1": {"50%": 44, "90%": 236}, "percent_of_heat_by_the_lowest_three_branches_in_100_nm_grains": 61, "lattice_thermal_diffusivity_mm2_per_s": 0.91, "isochoric_heat_capacity_MJ_per_m3_K": 2.2, "heat_carriers": {"median_free_path_nm": 24, "median_speed_km_per_s": 1.9, "median_lifetime_ps": 11, "percent_of_heat_capacity_that_carries_half_the_heat": 0.82}, "heat_carriers_along_the_best_direction": {"median_speed_km_per_s": 1.6, "median_lifetime_ps": 11, "percent_of_heat_capacity_that_carries_half_the_heat": 0.52}, "heat_carriers_along_the_worst_direction": {"median_speed_km_per_s": 1.4, "median_lifetime_ps": 15, "percent_of_heat_capacity_that_carries_half_the_heat": 0.21}, "frequency_below_which_heat_is_carried_cm-1": {"50%": 39, "90%": 207}, "percent_of_heat_by_frequency_cm-1": {"0 to 50": 68, "50 to 100": 14, "100 to 150": 3, "150 to 200": 3, "200 to 250": 4, "250 to 300": 2, "over 300": 5}, "percent_of_heat_by_branch": {"1": 21, "2": 25, "3": 23, "4": 4, "5": 3, "6": 0, "7 to 90": 24}, "modes_that_carry_the_most_heat": [{"branch": 3, "at": "q = (1/7, 1/5, 0)", "equivalent_wavevectors": 4, "frequency_cm-1": 44, "speed_km_per_s": 3.9, "lifetime_ps": 13, "percent_of_heat": 3.3}, {"branch": 3, "at": "q = (1/7, 0, 0)", "equivalent_wavevectors": 2, "frequency_cm-1": 32, "speed_km_per_s": 4.0, "lifetime_ps": 19, "percent_of_heat": 3.2}, {"branch": 3, "at": "q = (0, 1/5, 0)", "equivalent_wavevectors": 2, "frequency_cm-1": 31, "speed_km_per_s": 4.2, "lifetime_ps": 19, "percent_of_heat": 3.2}, {"branch": 3, "at": "q = (1/7, 1/5, 1/5)", "equivalent_wavevectors": 8, "frequency_cm-1": 49, "speed_km_per_s": 3.0, "lifetime_ps": 8.7, "percent_of_heat": 2.7}, {"branch": 2, "at": "q = (0, 1/5, 1/5)", "equivalent_wavevectors": 4, "frequency_cm-1": 25, "speed_km_per_s": 2.0, "lifetime_ps": 26, "percent_of_heat": 2.3}, {"branch": 2, "at": "q = (1/7, 1/5, 0)", "equivalent_wavevectors": 4, "frequency_cm-1": 22, "speed_km_per_s": 2.0, "lifetime_ps": 33, "percent_of_heat": 2.3}, {"branch": 1, "at": "q = (0, 1/5, 0)", "equivalent_wavevectors": 2, "frequency_cm-1": 14, "speed_km_per_s": 2.2, "lifetime_ps": 51, "percent_of_heat": 2.2}, {"branch": 2, "at": "q = (1/7, 0, 0)", "equivalent_wavevectors": 2, "frequency_cm-1": 17, "speed_km_per_s": 2.3, "lifetime_ps": 41, "percent_of_heat": 2.2}], "heat_capacity_weighted_anharmonic_linewidth_percent_of_frequency": 2.8, "cubic_forces_at_classical_thermal_displacements_percent_of_harmonic": 17, "four_phonon_percent_of_heat_carrying_phonons_scattering": 14, "tunnelling_percent_of_conductivity": 14}, "structure": {"origin_choice": 2, "cell": {"a": 6.362, "b": 9.709, "c": 7.303}, "sites": [["Bi", "2a", 0.25, 0.25, 0.2436], ["Cu", "2a", 0.25, 0.25, 0.7948], ["Cu", "4c", 0, 0, 0], ["Se", "4e", 0.25, 0.5554, 0.6119], ["I", "2b", 0.25, 0.75, 0.166], ["O", "4e", 0.25, 0.1138, 0.9918], ["O", "4e", 0.25, 0.1176, 0.5915], ["O", "8g", 0.0404, 0.5833, 0.7558]], "relaxed_in": "r²SCAN+rVV10", "starting_structure": "a calculated one from the Materials Project"}, "ground_state": {"method": "r²SCAN+rVV10", "program": "dft", "energy_above_hull_meV_per_atom": 0, "magnetic_order": "ferromagnetic", "kind_of_order_is_decided_in_this_method": false}, "notes_on_the_results": {"notes": ["The conductivity would be 18% higher without four-phonon scattering, and unchanged in the relaxation-time approximation.", "Our own correction for the longest sound waves, which phono3py's mesh samples poorly, gives 14% of the conductivity.", "The grains' walls are taken to scatter every phonon. The conductivity in grains includes 0.28 W/(m K) of tunnelling, which was calculated again with the walls' scattering added to the modes' widths. The values by axis within one grain include tunnelling.", "Tunnelling isn't calculated again for the mean values without four-phonon scattering and with one isotope of each element, but is held at 0.28 W/(m K).", "By the fitted force constants, the lowest optical mode at Γ is 57 cm⁻¹, moving the atoms mostly along a, with 60% of its kinetic energy on Cu (60% on Cu2), 23% on Se and 17% on O (13% on O3); and the lowest mode of the waves that double the cell, at q = (0, 0, 1/2), is 25 cm⁻¹, moving the atoms mostly along a, with 25% of its kinetic energy on Cu (14% on Cu2 and 11% on Cu1), 23% on I, 20% on Se, 17% on Bi and 15% on O. Under 40 cm⁻¹ the fit can be off by tens of cm⁻¹, and can hide a weak instability. A mode can be low because its atoms are heavy, so these shares needn't show which atom is held most loosely.", "A separate calculation of its harmonic spectrum, by frozen waves, found no imaginary mode at its own wavevectors.", "The remaining notes are on the crystal's structure and ground state.", "The magnetic order is undecided, since the lowest states are too close to rank with confidence.", "The gap depends on the order: in r²SCAN+rVV10 and on the same k-points, another state, with opposed spins and no net moment, has a gap that is 0.09 eV wider.", "The ground state's band edges weren't searched for again with spin–orbit coupling, so its gap with that may be too wide."]}, "run_times": {"this_property": ["Drawing of randomly displaced supercells: 3 s on 4 vCPUs (AMD EPYC).", "r²SCAN+rVV10 single point, 52 runs (spin-polarised): from 42 s (90 atoms, 6 k-points) to 8.2 min (150 atoms, 12 k-points) on 16 vCPUs, summing to 1.7 h.", "PBEsol+U single point, 2 runs (30 atoms, 24 k-points, spin-polarised): 34 to 44 s each on 4 vCPUs (Intel Xeon).", "PBEsol+U single point (30 atoms, 128 k-points, spin-polarised): 34 s on 16 vCPUs (Intel Xeon).", "PBEsol+U search for the lowest filling of the orbitals (30 atoms, 8 k-points, spin-polarised, light settings): 4.5 min on 4 vCPUs (Intel Xeon).", "PBEsol+U relaxation, 2 runs (30 atoms, spin-polarised): 22 s (90 k-points, 2 steps) and 35 s (54 k-points, 8 steps) on 16 vCPUs (AMD EPYC).", "PBEsol+U single point with band energies, 3 runs (30 atoms, 90 k-points, spin-polarised): from 30 s (bands at 7 k-points) to 41 s (bands at 74 k-points) on 16 vCPUs (Intel Xeon), summing to 1.8 min.", "PBEsol+U DFPT permittivity and Born charges with their ground state (30 atoms, 72 k-points, further k-points of its own for the field's response, spin-polarised): 3.5 min on 16 vCPUs (Intel Xeon).", "phono3py and FourPhonon, phonon Boltzmann transport with three-phonon scattering and randomly sampled four-phonon processes, after a fit of force constants to given forces (30 atoms, 175 three-phonon q-points): 9.6 min on 16 vCPUs (AMD EPYC).", "Together these used 32 vCPU-hours."]}}